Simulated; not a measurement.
{"formula": "Y4Ag2GaAl", "space_group": "R-3m", "property": "surface energy and work function", "of": {"face": "(1 0 -1 1)", "termination": "half a plane of Al, with Y at 0.55 Å beneath it as cut"}, "method": {"name": "r²SCAN on a slab", "program": "dft", "known_error": "In our r²SCAN tests, work functions were 0.2 eV too low on average and up to 0.7 (37 faces of 16 crystals), and five elements' mean surface energies within 21% of measurement; compounds' are untested."}, "notes": ["The surface stress is rough: in our test on one face of a metal, it went from 0.8 to 1.9 N/m with the mesh and the thickness.", "The cut leaves half of one plane on each side, and a face that ends in a whole plane can have very different values.", "The cut breaks 13.8 Y–Ag (3.08 to 3.20 Å), 11.5 Y–Y (3.57 to 3.69 Å), 9.2 Y–Al (3.16 to 3.18 Å), 6.9 Ag–Al (3.55 Å) and 4.6 Y–Ga (3.12 Å) bonds per nm², for the two new faces together.", "The slab is bare and stoichiometric. A learned potential (PET-OMat) chose its cut and starting positions, from which r²SCAN relaxed it. A reconstruction may have been missed, and no other thickness was tried."], "structure": {"cell": {"a": 5.12, "c": 25.112}, "sites": [["Y", "6c", 0, 0, 0.1227], ["Y", "6c", 0, 0, 0.3732], ["Ag", "6c", 0, 0, 0.2446], ["Ga", "3a", 0, 0, 0], ["Al", "3b", 0, 0, 0.5]], "relaxed_in": "r²SCAN", "starting_structure": "a calculated one from the Alexandria database", "slab": {"atoms": 48, "thickness_A": 13.1, "surface_cell": {"a": 8.88, "b": 10.24, "gamma": 73.2}}}, "values": {"surface_energy_J_per_m2": 1.32, "work_function_eV": 3.38, "tensile_surface_stress_averaged_over_directions_N_per_m": 0.9, "outer_atoms_move_out_from_slab_middle_A": {"Al": -0.3}}, "ground_state": {"method": "r²SCAN", "program": "dft", "energy_above_hull_meV_per_atom": 16, "magnetic_order": "none"}, "notes_on_the_results": {"notes": ["Another cut of this face gives 1.38 J/m², as the mean of its two sides."]}, "run_times": {"this_property": ["The learned potential PET-OMat, first guess at the structure, which DFT may not use (8 atoms): 10 s on 4 vCPUs (AMD EPYC).", "The learned potential PET-OMat, screening and relaxations of candidate slabs, 3 runs (at most 112 atoms): from 26 s (1 face) to 4.2 min (14 faces) on 16 vCPUs (AMD EPYC), summing to 5.2 min.", "r²SCAN relaxation in a fixed cell, 5 runs (cell with vacuum): from 23 s (16 atoms, 64 k-points, 5 steps) to 3.9 min (48 atoms, 20 k-points, 6 steps) on 16 vCPUs (Intel Xeon), summing to 12 min.", "r²SCAN single point, 9 runs: from 21 s (16 atoms, 121 k-points, cell with vacuum) to 2.7 min (48 atoms, 42 k-points, cell with vacuum) on 16 vCPUs (Intel Xeon), summing to 13 min.", "r²SCAN single point (8 atoms, 968 k-points): 84 s on 4 vCPUs (Intel Xeon).", "Together these used 8.1 vCPU-hours.", "These runs were for 5 cuts of its faces together."]}}